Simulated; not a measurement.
{"formula": "Pb4O(BO3)(PO4)", "space_group": "P2_1/c", "property": "point defect", "of": {"defect": "O vacancy", "site": ["O", "4e", 0.2098, 0.7202, 0.1639]}, "method": {"name": "HSE06 supercell at one k-point, with the atoms held where r²SCAN left them after a search in PBEsol, and corrected for its size", "program": "VASP 6.6.1, with our DFT code for the band gap and the permittivities, and pydefect 0.10.1 for the correction", "known_error": "Seven anion vacancies' levels were 0.5 eV from measured ones on average."}, "notes": ["A charge more negative than −2 would be unusual for this defect, and isn't counted. Its last electrons may be trapped on the host's atoms beside it.", "Only the nearest neighbours are listed, so longer bonds may be left out.", "In such a compound of Pb, HSE06's gap may be too wide as well as too narrow, and the levels' depths err with it.", "The remaining notes are on the crystal's structure and ground state.", "The gap in r²SCAN is typically 20 to 30% too narrow, by our tests.", "With spin–orbit coupling a gap in r²SCAN is usually too narrow, so it needn't be nearer the real one than the gap without."], "caution": "Some of these results are doubtful; see the notes after them.", "values": {"host_band_gap_eV": 3.91, "stable_charges": null, "transition_levels": [{"charges": "+4/+2", "above_valence_band_eV": null, "below_conduction_band_eV": null}, {"charges": "+2/0", "above_valence_band_eV": null, "below_conduction_band_eV": null}, {"charges": "0/-2", "above_valence_band_eV": null, "below_conduction_band_eV": null}]}, "structure": {"cell": {"a": 10.202, "b": 7.029, "c": 13.004, "beta": 112.93}, "sites": [["Pb", "4e", 0.0465, 0.1966, 0.4247], ["Pb", "4e", 0.2594, 0.0086, 0.7938], ["Pb", "4e", 0.2724, 0.5085, 0.7688], ["Pb", "4e", 0.3662, 0.7278, 0.0674], ["B", "4e", 0.0398, 0.7396, 0.3585], ["P", "4e", 0.3974, 0.2503, 0.1031], ["O", "4e", 0.0251, 0.126, 0.5983], ["O", "4e", 0.0347, 0.0973, 0.2123], ["O", "4e", 0.1851, 0.7484, 0.8859], ["O", "4e", 0.2098, 0.7202, 0.1639], ["O", "4e", 0.2941, 0.0821, 0.0917], ["O", "4e", 0.3242, 0.1093, 0.5055], ["O", "4e", 0.4323, 0.1417, 0.7141], ["O", "4e", 0.4627, 0.6767, 0.4022]], "relaxed_in": "r²SCAN", "starting_structure": "a measured one from the Crystallography Open Database"}, "ground_state": {"method": "r²SCAN", "program": "our DFT code", "energy_above_hull_meV_per_atom": 0, "magnetic_order": "none"}, "notes_on_the_results": {"notes": ["Charges from +4 to −4 were calculated, in a supercell of 112 atoms whose images lie 12.4 Å apart. There, at one mean-value k-point, away from Γ, VASP relaxed 31 defect structures with PBEsol, and then, with r²SCAN, the best at each charge that the defect held. A relaxation stops, often at its first step in the second functional, once it is predicted to gain under 4 meV more in the first or 8 meV in the second, and that gain is counted. One that runs out of steps may have up to 50 meV left. The size correction (after Kumagai and Oba) uses a static permittivity of 20 to 33 by axis. Of three sites it is on the one that is lowest at a charge of +2, by 0.61 and 1.50 eV in PBEsol. Its other charges were started only there, and on another site its levels may differ. Of the eight sites that O has, only three were calculated.", "VASP then ran HSE06 on eight of the defect's structures and on the perfect cell, with the atoms held. Those are the states that were stable in r²SCAN or might become so, and the hybrid hasn't tested any other charge. The valence-band top is the perfect cell's highest level, moved by r²SCAN's step from its k-point to the true top, and the gap of 3.9 eV is HSE06's by our DFT code. These values leave out spin–orbit coupling, which narrows the ground state's gap by 0.23 eV.", "The study in r²SCAN has these doubts. At a charge of +4, but for the move of the valence-band top to HSE06's, holes are bound hardly more deeply than in the perfect crystal, if at all, and may lie on the host. So that charge isn't counted. At a charge of −2, but for the move of the conduction-band bottom to HSE06's, electrons are bound hardly more deeply than in the perfect crystal, if at all, and may lie on the host. So that charge isn't counted. At a charge of −4, but for the move of the conduction-band bottom to HSE06's, electrons are bound hardly more deeply than in the perfect crystal, if at all, and may lie on the host. So that charge isn't counted. Whether a charge more positive than +2 is stable isn't known, since that turns on an energy that this method can't give. Whether a charge more negative than 0 is stable isn't known, since that turns on an energy that this method can't give. The hybrid ran only on its structures, so a level beside a charge of +4, −2 and −4 isn't settled here either.", "As the Fermi level rises through the gap, the defect's charge seems to go from +4 to +2, then 0, then −2, then −4. (+4/+2) isn't settled: at a charge of +3, not every starting structure settled in the search for a distortion that traps its electron. Whatever that state's energy, the charges +4 and +2 cross 0.52 eV above the valence-band top and 3.39 eV below the conduction-band bottom. The charge of +2 may not be stable at all, since the state at a charge of +3 may lie lower. (+2/0) isn't settled, and came out 2.28 eV above the valence-band top and 1.64 eV below the conduction-band bottom. It takes more than one electron at once (negative U), and there the charge +1 lies 0.11 eV higher. (0/−2) isn't settled, and came out 3.20 eV above the valence-band top and 0.71 eV below the conduction-band bottom. It takes more than one electron at once (negative U), and there the charge −1 lies 0.33 eV higher. (−2/−4) isn't settled, and came out 3.26 eV above the valence-band top and 0.65 eV below the conduction-band bottom. It takes more than one electron at once, but there the charge −3 lies 0.03 eV higher, so near that a negative U isn't shown.", "Counting from the valence-band top, the study from r²SCAN's energies, in the same gap, has (+4/+2) unsettled at 0.50 eV; (+2/0) at 2.23 eV; (0/−2) at 3.18 eV; (−2/−4) at 3.25 eV. Not all of that study's levels are settled.", "At a charge of +2, its 4 nearest Pb (at first 2.24 to 2.42 Å away) move by 0.1 to 0.4 Å outwards. At a charge of 0, its 4 nearest Pb (at first 2.24 to 2.42 Å away) move by up to 0.1 Å outwards and 0.2 Å inwards. At a charge of +4, one O atom nearby moves 1.3 Å, and then has 1 P at 1.60 Å, while 3 other O atoms move 0.7 to 1.3 Å. At a charge of −2, its 4 nearest Pb (at first 2.24 to 2.42 Å away) move by up to 0.1 Å outwards and 0.3 Å inwards. At a charge of −4, one O atom nearby moves 1.5 Å away from the site, and then has 1 B at 1.37 Å, while 2 other O atoms move 0.9 Å away from the site.", "Not every starting structure settled in the search for a distortion that traps an electron at a charge of +4, so a lower state at a charge of +3 may have been missed.", "The remaining notes are on the crystal's structure and ground state.", "The ground state's band edges weren't searched for again with spin–orbit coupling, so its gap with that may be too wide."]}, "run_times": {"this_property": ["Our DFT code, r²SCAN single point (56 atoms, 12 k-points): 13 s on 16 vCPUs (Intel Xeon).", "Our DFT code, HSE06 single point with band energies (56 atoms, 9 k-points, bands at 1 k-point): 5.0 min on 32 vCPUs (Intel Xeon).", "Our DFT code, r²SCAN single point with band energies (56 atoms, 24 k-points, bands at 4 k-points): 12 s on 16 vCPUs (AMD EPYC).", "Our DFT code, r²SCAN DFPT Γ-point phonons, permittivity and Born charges with their ground state (56 atoms, 12 k-points, further k-points of its own for the field's response): 3.5 min on 16 vCPUs (AMD EPYC).", "pydefect, finite-size charge corrections, 51 runs: 1 to 7 s each on 4 vCPUs, summing to 2.1 min.", "Its runs, timed or not, include those on the perfect crystal, and the semilocal search for the defect's structures."]}}